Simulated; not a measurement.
{"property": "core-level binding energies and their shifts (XPS)", "surface": "bare Cu₂O(111)", "species": "MeSO3H (methanesulfonic acid), after a reaction on the surface. It is split into CH3O3S (bonded to the surface's Cu) and H (bonded to the surface's O). Within the adsorbate 1 O–H bond opened.", "structure_from": "r²SCAN+rVV10 in our DFT code relaxed it, after a search with a learned potential. That search was for the whole adsorbate and met this product on the way, so other products may lie lower, and the barrier to it wasn't calculated.", "series": ["Core levels of the products of the adsorption of MeSO3H on bare oxides, changing the oxide"], "slab": "The slab was cut from the bulk crystal, with 4 trilayers, of which the lowest 2 are held. Its back is bare and relaxed. Here its cell has 35 O, 64 Cu, C, S and 4 H in all, on 1.24 nm², which makes 0.81 of the added species per nm². This is the stoichiometric face, whose singly bonded Cu have sunk sideways, 1.6 Å from their sites, and move easily. A face without them may be more stable, and wasn't tried. The clean face is metastable, as a rearranged form of a slab of 96 atoms lies about 0.1 eV lower in r²SCAN+rVV10.", "definition": "A binding energy is the energy that takes one electron out of that atom's core shell, with the other electrons relaxed and the nuclei held, as in the main line of an X-ray photoelectron spectrum (XPS). It counts from the clean face's vacuum level, with the substrate's own lines held where they are on the clean face, as spectra are aligned in practice. A measured spectrum counts from the sample's Fermi level, and so lies several eV lower, so it's the distances between the lines here, the substrate's included, that compare with one. A shift is this line less the other, so that a positive one is a higher binding energy. Its initial-state part is the change in the depth of the shell's Kohn–Sham level without a hole, and its final-state part is the rest, which is negative where the hole is better screened. Satellites, multiplets and vibrations are left out.", "method": "Plane-wave PAW DFT in VASP 6.6.1, in r²SCAN, HSE06 and PBEsol, all on that one structure, with a cutoff of 450 eV, real-space projectors, Gaussian smearing of 0.05 eV, the Γ point, and the Coulomb kernel cut off across the vacuum. The PAW files are O, Cu, C, S_GW and H. Each energy is the difference of two self-consistent total energies, with and without the hole (ΔSCF). The hole is spherical and has no spin, and the rest of the core is frozen. The runs have no spin. The electron leaves the slab. Our own classical correction turns the thin slab, with a hole in every cell, into a thick solid with one hole. It treats the hole as a charge in a layered dielectric (after Komsa and Pasquarello, Phys. Rev. Lett. 110, 095505, 2013), whose permittivity is the slab's own answer to a field in r²SCAN. With a hole the bands' fillings are held, with few or no empty bands, so VASP's warnings of too few bands and of their order are expected. The energy is minimised until a step gains under 3 meV, or for at most 16 steps (twice, if those still gain over 30), in PBEsol from the ground state's orbitals, and then in each other functional from the last one's. That aims at the state which grows out of the ground state, though where the hole pulls an empty level down, electrons can drift into it. Charges are Bader's, from critic2, and count the hole's own. They're only a rough guide to a shift, since a hole makes its atom's basin swell, and the border between two atoms of one element moves easily. So a species' gain of Bader electrons overstates what the hole draws from the slab, most of all where its atom is bonded to the surface. A bond here is a distance within about 0.4 Å of the sum of two covalent radii.", "scale": "The calculation gives only differences, so each functional is made to match one measured line of each element, which no shift depends on: O 1s at 539.9 eV in H2O gas (as given by Ozaki et al., 2016); S 2p3/2 at 170.2 eV in H2S gas (as given by Jolly, 1980); C 1s at 290.84 eV in CH4 gas (as given by Wang and Chong, 2025); Cu 2p3/2 at 932.7 eV from the Fermi level in copper (as given by the X-Ray Data Booklet), with HSE06 made to match r²SCAN on Cu(hfac)(vtms) gas instead. ", "known_errors": "Our lab check was on OH, water and small molecules on oxides, half of them on TiO₂. r²SCAN missed 14 measured shifts between two lines of one element in one sample by 0.30 eV on average, or 11% of their mean size (HSE06 by 0.31 eV and PBEsol by 0.29 eV), and by 1.1 at most, and had the right sign in 14 of the 14 of 0.2 eV or more. It missed 4 distances between lines of unlike elements by 0.34 eV on average, or 0.16% (HSE06 by 0.26 eV and PBEsol by 0.53 eV), and by 0.5 at most. That met our own marks. It had no case like this one, with such a species on this sort of substrate, so these values' errors may be larger. A transition metal's own line in a compound is less sure: r²SCAN missed 6 measured shifts of Ti, Cr, Fe and Co between gases by 0.45 eV on average, or 18% (HSE06 by 0.30 eV). The scale of Cu is set in a metallic crystal, and carries over to other materials less well. On such scales r²SCAN's binding energies of gases were off from measurements by -0.1 to +0.1 eV for Sn, -1.2 to -0.3 eV for Ti, -1.1 to -0.3 eV for Cr, +0.3 to +0.4 eV for Fe and +0.2 to +0.9 eV for Co (at most 0.3%), and no other element was tested. A distance between such a line and another element's has that error too, and shifts between like compounds should be surer. On the molecules by which we chose the PAW files, r²SCAN's shifts differed on average from those of all-electron PySCF, whose whole core relaxes, by 0.03 eV for O (2%; 8 molecules; 0.05 eV in the final-state part alone), 0.29 eV for S (6%; 6 molecules; 0.05 eV in the final-state part alone), 0.05 eV for C (1%; 10 molecules; 0.03 eV in the final-state part alone) and 0.09 eV for Cu (16%; 3 molecules; 0.10 eV in the final-state part alone). In tests on a few insulators and semiconductors, a line moved by 0.03 eV on average and 0.16 at most with the holes twice as far apart, at the same coverage (21 holes, in PBEsol); by 0.03 eV on average and 0.10 at most with a thicker slab (9 holes, in PBEsol); by 0.01 eV on average and 0.08 at most with a finer k-mesh (15 holes, in PBEsol); by 0.03 eV on average and 0.13 at most with a cutoff of 600 eV and exact projectors (9 holes, in r²SCAN). Between our thin slabs of one compound, the distance of the substrate's own lines from each other varies by up to about 0.4 eV (0.7 in SrTiO₃). No shift of a surface species from a free molecule was checked against measurements, and such a one also has the error of the face's vacuum level. The lines are for this coverage, and include the field of the species in the other cells. In three PBEsol tests outside metals, a quarter of the coverage moved a line by 0.14 to 0.37 eV, or 14 to 27% of the species' change to the vacuum level. A line also depends on its structure: bonds 0.02 Å shorter moved one molecule's Hf 4f by 0.22 eV.", "substrate": {"about": "Its own lines are of a hole on one atom near the clean slab's middle, which is only 4 Å under its outermost atoms, moved by their initial-state shifts to the mean of that element's atoms there.", "binding_energy_eV": {"Cu 2p3/2": {"r²SCAN": 937.39, "HSE06": 937.46, "PBEsol": 937.4}, "O 1s": {"r²SCAN": 535.73, "HSE06": 535.67, "PBEsol": 536.01}}, "standard_deviation_of_those_atoms'_levels_in_r²SCAN_eV": {"Cu": 0.1, "O": 0.0}, "electronic_permittivity_in_the_slab's_middle_in_r²SCAN": 9.8, "change_of_the_vacuum_level_from_the_clean_face's_in_r²SCAN_eV": -0.52}, "lines": [{"line": "O 1s", "atom": "O1", "which_is": "O in CH3O3S, bonded to S, and to Cu of the surface", "atoms_like_it_with_itself": 1, "bond_lengths_ang": {"S": [1.5], "surface Cu": [1.86]}, "height_over_the_clean_face's_outermost_heavy_atom_ang": 1.3, "binding_energy_eV": {"r²SCAN": 537.11, "HSE06": 537.08, "PBEsol": 537.15}, "shifts": [{"from": "the substrate's own line", "eV": {"r²SCAN": 1.37, "HSE06": 1.41, "PBEsol": 1.14}, "initial-state_part_in_r²SCAN_eV": -0.26, "final-state_part_in_r²SCAN_eV": 1.63}, {"from": "free MeSO3H's O bonded to S", "eV": {"r²SCAN": -1.33, "HSE06": -1.37, "PBEsol": -1.37}, "initial-state_part_in_r²SCAN_eV": 0.84, "final-state_part_in_r²SCAN_eV": -2.17}], "in_r²SCAN": {"bader_charge_without_and_with_the_hole_e": [-1.31, -0.77], "species'_gain_of_bader_electrons_with_the_hole": 0.22, "correction_for_the_hole's_images_already_included_eV": 2.66}}, {"line": "S 2p3/2", "atom": "S2", "which_is": "S in CH3O3S, bonded to 3 O and C", "atoms_like_it_with_itself": 1, "bond_lengths_ang": {"O": [1.45, 1.47, 1.5], "C": [1.76]}, "hydrogen_bonds": ["accepted from O, 2.58 Å from the H"], "height_over_the_clean_face's_outermost_heavy_atom_ang": 2.1, "doubt": "Its energy was slow to settle, probably as electrons drifted into a level that the hole pulls down. So every functional's value may include some or all of that transfer, and a measured line may be split, or lie higher. ", "binding_energy_eV": {"r²SCAN": 173.23, "HSE06": 173.41, "PBEsol": 172.89}, "shifts": [{"from": "free MeSO3H's S bonded to 3 O and C", "eV": {"r²SCAN": -1.63, "HSE06": -1.66, "PBEsol": -1.66}, "initial-state_part_in_r²SCAN_eV": 0.17, "final-state_part_in_r²SCAN_eV": -1.8}], "in_r²SCAN": {"bader_charge_without_and_with_the_hole_e": [3.2, 2.33], "species'_gain_of_bader_electrons_with_the_hole": 0.2, "correction_for_the_hole's_images_already_included_eV": 2.76}}, {"line": "C 1s", "atom": "C3", "which_is": "C in CH3O3S, bonded to 3 H and S", "atoms_like_it_with_itself": 1, "bond_lengths_ang": {"H": [1.09, 1.09, 1.09], "S": [1.76]}, "height_over_the_clean_face's_outermost_heavy_atom_ang": 3.7, "doubt": "Its energy was slow to settle, probably as electrons drifted into a level that the hole pulls down. So every functional's value may include some or all of that transfer, and a measured line may be split, or lie higher. ", "binding_energy_eV": {"r²SCAN": 290.92, "HSE06": 290.97, "PBEsol": 290.88}, "shifts": [{"from": "free MeSO3H's C bonded to 3 H and S", "eV": {"r²SCAN": -1.21, "HSE06": -1.23, "PBEsol": -1.22}, "initial-state_part_in_r²SCAN_eV": 0.09, "final-state_part_in_r²SCAN_eV": -1.3}], "in_r²SCAN": {"bader_charge_without_and_with_the_hole_e": [-0.15, -1.17], "species'_gain_of_bader_electrons_with_the_hole": 0.16, "correction_for_the_hole's_images_already_included_eV": 3.06}}, {"line": "O 1s", "atom": "O4", "which_is": "O in CH3O3S, bonded to S", "atoms_like_it_with_itself": 2, "bond_lengths_ang": {"S": [1.45]}, "height_over_the_clean_face's_outermost_heavy_atom_ang": 1.6, "binding_energy_eV": {"r²SCAN": 536.67, "HSE06": 536.64, "PBEsol": 536.69}, "shifts": [{"from": "the substrate's own line", "eV": {"r²SCAN": 0.94, "HSE06": 0.97, "PBEsol": 0.69}, "initial-state_part_in_r²SCAN_eV": -0.95, "final-state_part_in_r²SCAN_eV": 1.89}, {"from": "free MeSO3H's O bonded to S", "eV": {"r²SCAN": -1.77, "HSE06": -1.81, "PBEsol": -1.82}, "initial-state_part_in_r²SCAN_eV": 0.15, "final-state_part_in_r²SCAN_eV": -1.92}], "in_r²SCAN": {"bader_charge_without_and_with_the_hole_e": [-1.35, -0.77], "species'_gain_of_bader_electrons_with_the_hole": 0.16, "range_of_the_like_atoms'_initial-state_shifts_from_this_one_eV": [0.0, 0.16], "correction_for_the_hole's_images_already_included_eV": 2.71}}, {"line": "Cu 2p3/2", "atom": "Cu5", "which_is": "surface Cu bonded to O, and to O of the species", "atoms_like_it_with_itself": 1, "bond_lengths_ang": {"O": [1.84], "species O": [1.86]}, "height_over_the_clean_face's_outermost_heavy_atom_ang": -0.6, "binding_energy_eV": {"r²SCAN": 937.61, "HSE06": 937.67, "PBEsol": 937.6}, "shifts": [{"from": "the substrate's own line", "eV": {"r²SCAN": 0.21, "HSE06": 0.21, "PBEsol": 0.2}, "initial-state_part_in_r²SCAN_eV": -0.14, "final-state_part_in_r²SCAN_eV": 0.35}], "in_r²SCAN": {"bader_charge_without_and_with_the_hole_e": [0.57, 1.14], "correction_for_the_hole's_images_already_included_eV": 2.25}}, {"line": "O 1s", "atom": "O6", "which_is": "surface O bonded to H and 3 Cu", "atoms_like_it_with_itself": 1, "bond_lengths_ang": {"H": [1.01], "Cu": [1.86, 1.89, 1.9]}, "hydrogen_bonds": ["donated to S, 2.58 Å from the H", "donated to O, 1.61 Å from the H"], "height_over_the_clean_face's_outermost_heavy_atom_ang": -0.1, "binding_energy_eV": {"r²SCAN": 537.48, "HSE06": 537.47, "PBEsol": 537.61}, "shifts": [{"from": "the substrate's own line", "eV": {"r²SCAN": 1.75, "HSE06": 1.8, "PBEsol": 1.6}, "initial-state_part_in_r²SCAN_eV": 0.78, "final-state_part_in_r²SCAN_eV": 0.97}], "in_r²SCAN": {"bader_charge_without_and_with_the_hole_e": [-1.24, -0.83], "correction_for_the_hole's_images_already_included_eV": 2.31}}], "agreement_of_the_functionals": {"shifts_whose_sign_they_agree_on": 8, "shifts_whose_sign_they_disagree_on": 0, "their_mean_span": "0.11 eV, or 9% of the shifts' mean size"}, "clean_face's_top_atoms'_binding_energies_in_r²SCAN_eV": ["O bonded to 3 Cu, 0.0 Å deep: 535.11", "Cu bonded to 2 O, 0.7 Å deep: 937.66", "O bonded to 4 Cu, 1.1 Å deep: 536.13", "Cu bonded to O, 1.2 Å deep: 937.54", "O bonded to 4 Cu, 2.5 Å deep: 535.58"], "structure": {"about": "In Å, with z along the outward normal. The atoms with lines are numbered, and the rest of the species and the slab's nearest atoms follow.", "cell_ang": [[11.965, 0.0, 0.0], [-5.982, 10.362, 0.0], [0.0, 0.0, 23.0]], "atoms": ["O1 0.00 0.00 0.00", "S2 0.54 -1.14 0.82", "C3 -0.10 -0.81 2.42", "O4 0.03 -2.43 0.36", "Cu5 -0.10 -0.02 -1.86", "O6 2.99 -1.52 -1.41", "O 2.00 -1.08 0.93", "H 0.26 -1.59 3.09", "H -1.19 -0.83 2.36", "H 0.25 0.17 2.74", "H 2.78 -1.42 -0.43", "O -0.37 0.03 -3.68", "Cu 4.39 -2.62 -1.96", "Cu 2.77 0.21 -2.14", "Cu 1.46 -2.37 -2.12", "Cu 10.31 -2.81 -1.73", "Cu 1.00 2.59 -2.00", "Cu 1.18 -0.73 -4.34", "Cu -1.96 2.18 -1.85", "O -0.04 -3.43 -2.35", "Cu -0.40 1.76 -4.37", "Cu -1.85 -0.84 -4.38", "O -0.56 3.11 -1.25", "Cu 8.61 -0.58 -1.81", "Cu 4.17 -0.63 -4.40", "Cu 6.21 -0.96 -2.31", "Cu 2.70 -3.20 -4.38", "O 2.74 2.05 -2.33", "O 8.74 -2.22 -1.05", "O -3.43 1.18 -2.35", "Cu -0.04 -5.21 -1.89"]}, "run_times": ["the ground state of a slab in VASP, in PBEsol and then r²SCAN and then HSE06, with its answer to a field (105 atoms): 3,345 s on 16 vCPUs (Intel Xeon).", "a core hole of a slab in VASP, in PBEsol and then r²SCAN and then HSE06, 6 runs (105 atoms): 1,476 to 2,784 s each on 16 vCPUs (AMD EPYC, Intel Xeon)."]}